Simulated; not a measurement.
{"formula": "Mg2Ir5SnB2", "space_group": "P4/mbm", "property": "Mössbauer parameters", "of": {"nucleus": "193Ir"}, "method": {"name": "r²SCAN", "program": "dft", "known_error": "These runs use's own PAW data, which differ from the ground state's."}, "notes": ["Spin–orbit coupling is left out, which can move the gradients at and beside Ir and Sn. In our tests it moved some heavy elements' by next to nothing, and Bi's in Bi₂Se₃ by over half."], "caution": "Some of these results are doubtful; see the notes after them.", "structure": {"cell": {"a": 9.607, "c": 2.972}, "sites": [["Mg", "4g", 0.1764, 0.6764, 0], ["Ir", "2c", 0, 0.5, 0.5], ["Ir", "8j", 0.0723, 0.2224, 0.5], ["Sn", "2a", 0, 0, 0], ["B", "4g", 0.3779, 0.8779, 0]], "relaxed_in": "r²SCAN", "starting_structure": "a calculated one from the Alexandria database"}, "values": {"sites": {"Ir1": {"isomer_shift_mm_per_s": -0.27, "quadrupole_splitting_mm_per_s": -1.77, "Vzz_1e21_V_per_m2": -11.2, "asymmetry": 0.35, "Vzz_axis": "at right angles to c"}, "Ir2": {"isomer_shift_mm_per_s": -0.76, "quadrupole_splitting_mm_per_s": null}}, "mean_isomer_shift_mm_per_s": -0.66}, "ground_state": {"method": "r²SCAN", "program": "dft", "energy_above_hull_meV_per_atom": 0, "magnetic_order": "none"}, "notes_on_the_results": {"notes": ["The parameters are for atoms at rest. Velocities are for the γ ray of 73 keV. The splitting has the sign of eQVzz, for the ground level's tabulated quadrupole moment Q of +751 mb (Stone, IAEA, INDC(NDS)-0833, 2021). A site's number counts its element's sites in the structure's order.", "At Ir1, a coarser mesh of k-points changes the quadrupole splitting by 0.14 mm/s.", "At Ir2 the quadrupole splitting comes out as 0.70 mm/s in size. That isn't given as a value, since a coarser mesh of k-points changes it by 0.35 mm/s.", "By Löwdin's projections in the DFT code, Ir1's d orbitals hold 8.04 electrons, and dxy + dx²−y² − (dxz + dyz)/2 − dz² is +0.31, with z along the axis of Vzz. These counts move charge from anions to cations, so they compare only between sites with like neighbours, and to about 0.03 electron. A positive imbalance makes Vzz more positive, but uneven p orbitals, which aren't counted, often outweigh it.", "The isomer shift is against Ir metal, from the density at the nucleus by a straight line that is fitted to the measured shifts of 7 sites. So few sites make the known error itself unsure, and five of them are complex ions, which we calculated in salts of our own choice."]}, "run_times": {"this_property": ["r²SCAN single point with electric field gradients (20 atoms, 700 k-points): 2.2 min on 4 vCPUs (Intel Xeon).", "r²SCAN single point with electric field gradients on a coarser k-mesh as a check (20 atoms, 324 k-points): 65 s on 4 vCPUs (Intel Xeon).", "r²SCAN single point (20 atoms, 324 k-points): 37 s on 16 vCPUs (Intel Xeon).", "Together these used 23 vCPU-minutes."]}}